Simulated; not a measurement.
{"formula": "CaMnZnH6", "space_group": "P6_3/mmc", "property": "electric field gradients and quadrupole couplings", "method": {"name": "r²SCAN", "program": "dft", "known_error": "In our tests on 74 crystals, none a known magnet or with a U, 83 quadrupole couplings lay typically 10% from the measured ones, but small ones can be far off, and in four salts with nearly degenerate d orbitals Fe's Mössbauer splittings were mostly 1.6 to 3 times too large."}, "notes": ["The gradients are for atoms at rest. Vzz is the tensor's principal value of largest size. A coupling is the size of eQVzz/h, for the isotope's tabulated quadrupole moment Q (Stone, IAEA, INDC(NDS)-0833, 2021).", "Our tests had no ²H.", "The remaining notes are on the crystal's structure and ground state.", "r²SCAN can choose the wrong magnetic order, or give one to a crystal that really has none."], "caution": "The crystal's structure or ground state is in some doubt; see the notes after the results.", "structure": {"cell": {"a": 4.476, "c": 8.888}, "sites": [["Ca", "2a", 0, 0, 0], ["Mn", "2c", "1/3", "2/3", 0.25], ["Zn", "2d", "1/3", "2/3", 0.75], ["H", "12k", 0.4822, 0.9644, 0.1229]], "relaxed_in": "r²SCAN", "starting_structure": "a calculated one from the Alexandria database"}, "values": {"sites": {"Ca": {"Vzz_1e21_V_per_m2": -0.46, "asymmetry": 0.71, "isotope": "43Ca", "quadrupole_coupling_size_MHz": 0.458, "highest_NQR_line_MHz": 0.093}, "Mn": {"Vzz_1e21_V_per_m2": -3.35, "asymmetry": 0.49, "Vzz_axis": "at right angles to c", "isotope": "55Mn", "quadrupole_coupling_size_MHz": 26.7, "highest_NQR_line_MHz": 7.69}, "Zn": {"Vzz_1e21_V_per_m2": 7.6, "asymmetry": 0.04, "isotope": "67Zn", "quadrupole_coupling_size_MHz": 22.4, "highest_NQR_line_MHz": 6.72}, "H": {"Vzz_1e21_V_per_m2": 0.81, "asymmetry": 0.41, "isotope": "2H", "quadrupole_coupling_size_MHz": 0.056, "highest_NQR_line_MHz": 0.048}}}, "ground_state": {"method": "r²SCAN", "program": "dft", "energy_above_hull_meV_per_atom": 69, "magnetic_order": "antiferromagnetic"}, "notes_on_the_results": {"notes": ["By Löwdin's projections, Mn's d orbitals hold 6.18 electrons, and dxy + dx²−y² − (dxz + dyz)/2 − dz² is −0.14, with z along the axis of Vzz. These counts move charge from anions to cations, so they compare only between sites with like neighbours, and to about 0.03 electron. A positive imbalance makes Vzz more positive, but uneven p orbitals, which aren't counted, often outweigh it.", "The gradients are those of the magnetic state, whose order, uneven filling of the orbitals or slight distortion can give a site a gradient or an asymmetry that the structure's symmetry forbids. Where it makes a site's atoms differ, the largest is given. Vzz runs from +0.75 to +0.81 at H. An NQR line leaves out the hyperfine field of that order, which would split it.", "The remaining notes are on the crystal's structure and ground state.", "In its magnetic order, a distortion strains the crystal by up to 0.5% and shifts atoms by up to 0.05 Å, which is averaged out in the structure that is given.", "Without a U, the gap in r²SCAN of a compound with moments on an open d shell can be several times too narrow."]}, "run_times": {"this_property": ["r²SCAN single point with electric field gradients (72 atoms, 144 k-points, spin-polarised): 1.9 min on 16 vCPUs (Intel Xeon).", "r²SCAN single point (72 atoms, 144 k-points, spin-polarised): 2.1 min on 16 vCPUs (Intel Xeon).", "Together these used 63 vCPU-minutes."]}}